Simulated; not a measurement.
{"formula": "BaSrLa2Se4", "space_group": "P2/m", "property": "electric field gradients and quadrupole couplings", "method": {"name": "r²SCAN+rVV10", "program": "dft", "known_error": "In our tests on 74 crystals, 83 quadrupole couplings of various elements lay typically 10% from the measured ones, and within 25% four times in five, though small ones can be far off."}, "notes": ["The gradients are for atoms at rest. Vzz is the tensor's principal value of largest size. A coupling is the size of eQVzz/h, for the isotope's tabulated quadrupole moment Q (Stone, IAEA, INDC(NDS)-0833, 2021). A site's number counts its element's sites in the structure's order."], "caution": "Some of these results are doubtful; see the notes after them.", "values": {"sites": {"Ba": {"Vzz_1e21_V_per_m2": -2.17, "asymmetry": 0.73, "isotope": "137Ba", "quadrupole_coupling_size_MHz": 12.4, "highest_NQR_line_MHz": 6.73}, "Sr": {"Vzz_1e21_V_per_m2": -1.03, "asymmetry": 0.49, "isotope": "87Sr", "quadrupole_coupling_size_MHz": 7.62, "highest_NQR_line_MHz": 1.24}, "La1": {"Vzz_1e21_V_per_m2": -1.15, "asymmetry": 0.98, "isotope": "139La", "quadrupole_coupling_size_MHz": 5.73, "highest_NQR_line_MHz": 1.1}, "La2": {"Vzz_1e21_V_per_m2": -1.0, "asymmetry": 0.31, "Vzz_axis": "along b", "isotope": "139La", "quadrupole_coupling_size_MHz": 5.0, "highest_NQR_line_MHz": 1.06}, "Se1": {"Vzz_1e21_V_per_m2": -2.9, "asymmetry": 0.08}, "Se2": {"Vzz_1e21_V_per_m2": 3.03, "asymmetry": 0.09}}}, "structure": {"cell": {"a": 7.596, "b": 4.374, "c": 7.709, "beta": 109.11}, "sites": [["Ba", "1a", 0, 0, 0], ["Sr", "1e", 0.5, 0.5, 0], ["La", "1f", 0, 0.5, 0.5], ["La", "1g", 0.5, 0, 0.5], ["Se", "2m", 0.2535, 0, 0.7405], ["Se", "2n", 0.2621, 0.5, 0.2652]], "relaxed_in": "r²SCAN+rVV10", "starting_structure": "a calculated one from the Alexandria database"}, "ground_state": {"method": "r²SCAN+rVV10", "program": "dft", "energy_above_hull_meV_per_atom": 46, "magnetic_order": "none"}, "notes_on_the_results": {"notes": ["At Ba, Sr, Se1 and Se2, a coarser mesh of k-points may change the gradient by up to a quarter, or by 0.04 × 10²¹ V/m² where it is small.", "Where the asymmetry is near 1, Vzz's sign and axis say little."]}, "run_times": {"this_property": ["r²SCAN+rVV10 single point with electric field gradients, 2 runs (8 atoms): 25 s (784 k-points) and 44 s (1,760 k-points) on 16 vCPUs (AMD EPYC)."]}}